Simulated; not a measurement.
{"fragment": "RuHF4", "formula": "RuHF4", "face": "RuAl(100)", "about": "Part of a network of reactions for the thermal atomic layer deposition of RuAl on itself. The slab was cut from the crystal at rev-vdW-DF2's lattice (a = 2.993 Å), and is 8.8 Å thick, with its lowest 57% of atoms held and Al outermost. In rev-vdW-DF2 it had the lowest surface energy of 8 endings of 5 low-index faces that aren't polar, each in its smallest cell, at chemical potentials midway between those of the film's equilibria with its two neighbouring solids. In rev-vdW-DF2's tests of this slab with Cl, CO and an adatom, a finer k-mesh than the energies' moved an energy of adsorption by up to 0.02 eV (0.9%), a wider cell (where the site was the same) by 0.02 eV (0.9%), and more held layers by 0.02 eV (1.2%), where the percentages are of those energies' mean size.", "method": "Plane-wave PAW DFT. rev-vdW-DF2 made the structures and vibrations, from starts that learned potentials proposed, and r²SCAN+rVV10, optB88-vdW and RPBE are single points on those structures. optB88-vdW is close kin to rev-vdW-DF2, so their agreement shows little, and RPBE has no dispersion, so it binds large fragments too weakly. A star marks what is adsorbed. Each fragment is alone in its cell on a clean face, where a film that grows is crowded and rough. Energies are electronic, with no zero-point energy unless they say so. The slab is Al48Ru36, with its lowest 48 atoms held, in a cell of 1.07 nm² by 25 Å, with a dipole correction. Its k-mesh is 2×2 shifted for structures and 3×3 for energies, which are extrapolated from a Gaussian smearing of 0.2 eV. Each energy had a search for lower electronic states. rev-vdW-DF2's also tested for a magnet, and the other methods have spin only where it found one. Free molecules and solids were relaxed in rev-vdW-DF2 too, in cells and meshes of their own, and each method has one cutoff for them and the slab. Atoms count as bonded within 1.22 times the sum of their covalent radii plus 0.1 Å, and hollows of different stacking aren't told apart. Wavenumbers are with the slab held still, so by the reduced mass the stretch of a bond to one of its atoms is too low, by up to about half where that atom is much the lighter.", "search": "The learned potential PET-MAD relaxed 112 starts, which were made by docking it at random sites. It then tried 96 changes to the lowest. Another learned potential relaxed 144 more starts. DFT relaxed 2 of the proposed structures.", "known_errors": ["Against 9 binding energies of H, O and small molecules on Ru, Rh and Ir, derived from measurements, the mean absolute error was 0.33 eV (29% of the mean size) in rev-vdW-DF2, 0.49 (43%) in r²SCAN+rVV10, 0.33 (29%) in optB88-vdW and 0.29 (25%) in RPBE. In rev-vdW-DF2, all of them were too strong. RPBE's error is mostly that of NH₃ and two alkanes, which it binds too weakly or not at all. In rev-vdW-DF2, 7 differences between them of over 0.2 eV (0.61 on average) were 25% off, and 100% had the right sign. So rev-vdW-DF2 missed our pass mark (0.2 eV and 25%, with differences under 50% off and 85% right in sign). Trends between faces are barely tested. No measured case had a halogen, a precursor or a large ligand, or was on Mo or a compound.", "In all 26 whole reactions that were checked against tabulated enthalpies (of metal halides, carbonyls and RuO₄), all four methods put the way from the gaseous precursor to the film too far uphill, by a mean 1.6 to 1.9 eV a molecule (47% to 57% of the mean size). Their spread doesn't show this error, and how it's shared among the steps is unknown.", "A random 75 early fragments were searched again, about three times as hard and from another seed. In rev-vdW-DF2 that found a state over 0.1 eV lower (3% of a mean formation energy) in 6 of them, by at most 0.8 eV. The larger ones among them had had about 50 to 65 starts on PET-MAD, where later ones have 112."], "first_starts_that_became_something_else_on_PET-MAD": {"RuF4* + H*": 14, "RuHF3* + F*": 12, "RuHF2* + 2 F*": 8, "RuHF* + 3 F*": 4, "others": 1}, "formation_energy_eV": {"reaction": "Ru(solid) + 4 HF(g) → RuHF4* + 1.5 H2(g)", "rev-vdW-DF2": -4.27, "r²SCAN+rVV10": -4.87, "optB88-vdW": -4.87, "RPBE": -3.48, "range": "1.39 eV, 32% of their mean size (0.60 eV without RPBE)", "signs": "agree"}, "in_rev-vdW-DF2": {"bonded": "Ru to 4 Al; F to 1 Al (×4)", "bonds_to_the_slab_Å": {"Ru1–Al(s)": [2.73, 2.73, 2.73, 2.73], "F2–Al(s)": [1.78], "F3–Al(s)": [1.78], "F4–Al(s)": [1.78], "F5–Al(s)": [1.78]}, "own_bonds_Å": {"Ru1–F2": 2.13, "Ru1–F3": 2.13, "Ru1–F4": 2.13, "Ru1–F5": 2.13, "Ru1–H6": 1.6}, "bader_charge_e": -2.9, "bader_charges_e": {"Ru1": 0.56, "F2": -0.83, "F3": -0.83, "F4": -0.83, "F5": -0.83, "H6": -0.15}, "work_function_eV": {"clean": 3.36, "with_it": 4.87}, "largest_move_of_a_slab_atom_Å": 0.18, "poses_and_their_eV_above_it_on_the_structures_mesh": [["Ru to 4 Al; F to 1 Al (×4)", 0.0], ["Ru to 4 Al and 1 Ru; F to 1 Al (×3); H to 1 Al", 0.2]], "structure_Å": "Ru1 0.00 0.00 1.93; F2 -0.42 2.09 1.96; F3 0.42 -2.09 1.96; F4 2.09 0.42 1.96; F5 -2.09 -0.42 1.96; H6 0.00 0.00 3.53; Al(s) -2.07 -0.41 0.18; Al(s) -0.42 2.07 0.18; Al(s) 2.07 0.41 0.18; Al(s) 0.42 -2.07 0.18"}, "run_times": ["a search for a fragment's poses with the learned potential PET-MAD (90 atoms): 665 s on 16 vCPUs (AMD EPYC).", "relaxations with a learned potential, and not DFT (90 atoms): 20 s on one shared H100.", "rev-vdW-DF2 relaxation of a slab, 3 runs (84 to 90 atoms): 28 to 94 s each on 16 vCPUs (AMD EPYC).", "rev-vdW-DF2 single point on a slab, with a search for lower electronic states, 3 runs (84 to 90 atoms): 19 to 205 s each on 16 vCPUs (AMD EPYC).", "r²SCAN+rVV10 single point on a slab, with a search for lower electronic states, 2 runs (84 to 90 atoms): 89 to 344 s each on 16 vCPUs (AMD EPYC, Intel Xeon).", "optB88-vdW single point on a slab, with a search for lower electronic states, 2 runs (84 to 90 atoms): 42 to 56 s each on 16 vCPUs (AMD EPYC).", "RPBE single point on a slab, with a search for lower electronic states, 2 runs (84 to 90 atoms): 21 to 34 s each on 16 vCPUs (AMD EPYC).", "rev-vdW-DF2 force constants of an adsorbate by finite differences in the DFT code (90 atoms): 433 s on 16 vCPUs (AMD EPYC)."]}